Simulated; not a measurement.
{"formula": "BiGaCrO6", "space_group": "P4_2nm", "property": "band gap", "method": {"name": "HSE06, without phonons or spin–orbit coupling, but for the values that name the coupling", "program": "dft", "known_error": "In our tests on 44 magnetic insulators of 3d metals, HSE06 missed the measured gap, mostly an edge of absorption, by 0.7 eV on average, and was usually too wide."}, "notes": ["Whether the gap is direct is judged in the zone of the magnetic cell, which is twice as large as the crystal's primitive cell and folds its bands.", "That is with the moments along c, and is only an estimate, since a magnet's band edges may be other states in the two methods.", "The remaining notes are on the crystal's structure and ground state.", "r²SCAN can choose the wrong magnetic order, or give one to a crystal that really has none."], "caution": "The crystal's structure or ground state is in some doubt; see the notes after the results.", "values": {"band_gap_eV": 2.29, "gap_type": "indirect", "least_direct_gap_eV": 2.47, "band_gap_with_spin_orbit_eV": 2.29}, "structure": {"cell": {"a": 4.605, "c": 9.289}, "sites": [["Bi", "2a", 0, 0, 0], ["Ga", "2a", 0, 0, 0.3336], ["Cr", "2a", 0, 0, 0.668], ["O", "4c", 0.1806, 0.1806, 0.5037], ["O", "4c", 0.1982, 0.1982, 0.8202], ["O", "4c", 0.209, 0.209, 0.1752]], "relaxed_in": "r²SCAN", "starting_structure": "a calculated one from the Alexandria database"}, "ground_state": {"method": "r²SCAN", "program": "dft", "energy_above_hull_meV_per_atom": 157, "band_gap_eV": 0.64, "band_gap_with_spin_orbit_eV": 0.64, "magnetic_order": "antiferromagnetic"}, "notes_on_the_results": {"notes": ["Spin–orbit coupling doesn't change the gap in r²SCAN on this structure, and so is taken not to change HSE06's.", "The coupling changes the ground state's gap by at most a third, and on average narrows its direct gaps by under a third of the least one, so the bands are taken not to be inverted by it.", "The remaining notes are on the crystal's structure and ground state.", "The ground state's band edges weren't searched for again with spin–orbit coupling, so its gap with that may be too wide."]}, "run_times": {"this_property": ["HSE06 single point with band energies (36 atoms, 32 k-points, bands at 3 k-points, spin-polarised): 1.9 min on 32 vCPUs (AMD EPYC)."]}}